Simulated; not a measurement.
{"formula": "Tl2AgNp3S8", "space_group": "Cm", "property": "orbital make-up of the electronic states", "method": {"name": "r²SCAN+rVV10, with Löwdin's projections of the states", "program": "our DFT code", "known_error": "In our tests on 61 crystals, our DFT code and VASP agreed within 0.05 eV on a centre and 1 point on a share nine times in ten, but another choice of orbitals often changes a share by 10 to 60% of itself, and typically moves a centre by 0.1 eV, or by 0.3 for an early metal's d and 0.7 for a metal's p."}, "notes": ["Our DFT code projects the states on free atoms' orbitals, made orthogonal by Löwdin's method, and our own script averages over energy, so counts and shares are approximate.", "A shell's centre is the mean energy of the middle 80% of its filled states, over all its element's atoms, and its marks are the means around their 10% and 90% points. Its count includes its share of the bonds, so a formally empty shell has one too.", "Energies are from the valence-band top, and states are counted down to −12 eV, or −17 for Tl 6s, Tl 6p, Np 6d and S 3p. A shell may have gaps between its marks, so its centre is a mean and needn't be a level. Weight in a distant band can pull a mark far out, and the centre too.", "In reality the 5f states of Np are much changed by spin–orbit coupling and by correlation, which are left out, so their figures are only a rough guide.", "The shares of the highest filled and the lowest empty state are means over any states that are degenerate with them. Those within 0.3 eV can differ, since a flatter band nearby can outweigh that state.", "The rest of the states lies in shells that aren't named, such as most elements' outer s, or in no orbital, as between the atoms. Most metals' empty p shells aren't projected on, so their neighbours' counts and shares take in part of that weight.", "The d shell of Np is wide enough to take in part of the neighbours' states, so its weight in the filled states can be too high.", "These states are calculated without spin–orbit coupling, which would split Tl 6p.", "The remaining notes are on the crystal's structure and ground state.", "A partly filled 5f shell has several states in r²SCAN, and a calculation can end in one that is up to 0.1 eV per atom above the lowest, with another gap and another ranking of the magnetic orders. An order of the 5f electrons can distort a crystal far more here than it really does: in our tests it strained a cubic one by 3.5%.", "The ground state's moments on neptunium are the spins alone, without the orbital moments that spin–orbit coupling brings. The real moments on neptunium, and their order, may be quite different, or they may vanish.", "r²SCAN puts the filled 5f levels of neptunium too high and the empty ones too low, so the real gap may be much wider than r²SCAN's.", "The ground state's band edges weren't searched for again with spin–orbit coupling, so its gap with that may be too wide. The ground state's two gaps alone don't show whether spin–orbit coupling has inverted the bands.", "r²SCAN+rVV10 can choose the wrong magnetic order, or give one to a crystal that really has none."], "caution": "The crystal's structure or ground state is in some doubt; see the notes after the results.", "values": {"filled_shells": {"Tl 6s": {"electrons_per_atom": 1.9, "centre_eV": -4.1, "lower_mark_eV": -5.6, "upper_mark_eV": -0.8}, "Tl 6p": {"electrons_per_atom": 0.9, "centre_eV": null, "lower_mark_eV": null, "upper_mark_eV": -1.1}, "Ag 4d": {"electrons_per_atom": 9.7, "centre_eV": -3.67, "lower_mark_eV": -4.4, "upper_mark_eV": -1.8}, "Np 6d": {"electrons_per_atom": 2.3, "centre_eV": null, "lower_mark_eV": null, "upper_mark_eV": -1.6}, "Np 5f": {"electrons_per_atom": 3.9, "centre_eV": -0.9, "lower_mark_eV": -2.1, "upper_mark_eV": -0.3}, "S 3p": {"electrons_per_atom": 4.5, "centre_eV": -2.29, "lower_mark_eV": -4.0, "upper_mark_eV": -0.9}}, "shares_within_0.3_eV_of_the_valence_band_top_percent": {"Np 5f": 43, "S 3p": 40, "Ag 4d": 7, "Tl 6s": 3, "Np 6d": 3, "Tl 6p": 2, "the rest": 2}, "shares_within_0.3_eV_of_the_conduction_band_bottom_percent": {"S 3p": 50, "Np 5f": 25, "Ag 4d": 13, "Tl 6s": 4, "Np 6d": 3, "Tl 6p": 3, "the rest": 3}, "shares_of_the_highest_filled_state_percent": {"Np 5f": 52, "S 3p": 36, "Tl 6s": 4, "Ag 4d": 3, "Np 6d": 2, "Tl 6p": 1, "the rest": 3}, "shares_of_the_lowest_empty_state_percent": {"S 3p": 51, "Np 5f": 21, "Ag 4d": 17, "Np 6d": 5, "Tl 6p": 3, "the rest": 3}}, "structure": {"cell": {"a": 13.904, "b": 7.78, "c": 7.634, "beta": 106.74}, "sites": [["Tl", "2a", 0, 0, 0], ["Tl", "2a", 0.3426, 0, 0.9982], ["Ag", "2a", 0.4527, 0, 0.5101], ["Np", "2a", 0.9301, 0, 0.4852], ["Np", "4b", 0.1809, 0.2518, 0.4771], ["S", "2a", 0.1283, 0, 0.6807], ["S", "2a", 0.2059, 0, 0.258], ["S", "2a", 0.6541, 0, 0.6915], ["S", "2a", 0.7376, 0, 0.2795], ["S", "4b", 0.3772, 0.2385, 0.6696], ["S", "4b", 0.4823, 0.2477, 0.2879]], "relaxed_in": "r²SCAN+rVV10", "starting_structure": "a calculated one from the Alexandria database"}, "ground_state": {"method": "r²SCAN+rVV10", "program": "our DFT code", "energy_above_hull_meV_per_atom": 120, "magnetic_order": "antiferromagnetic", "kind_of_order_is_decided_in_this_method": false}, "notes_on_the_results": {"notes": ["Part of Tl 6p lies far down, among the s bands, which pull its lower mark down to −12.1 eV, and can pull its centre too, which comes out at −4.14 eV, so neither is given as a value.", "Part of Np 6d lies far down, among the s bands, which pull its lower mark down to −12.2 eV, and can pull its centre too, which comes out at −4.36 eV, so neither is given as a value.", "The remaining notes are on the crystal's structure and ground state.", "The crystal's relaxation began in space group R3m with 14 atoms in the primitive cell, and didn't keep that symmetry.", "The magnetic order is undecided, since a start with parallel spins from this structure ends lower.", "Relaxed from the crystal's structure, a start with parallel spins ends as low or lower, so the magnetic order is in doubt."]}, "run_times": {"this_property": ["Our DFT code, r²SCAN+rVV10 single point with density of states, with its SCF unconverged (28 atoms, 5×5×5 k-mesh, 8×8×8 k-mesh for the density of states, spin-polarised): 16 min on 16 vCPUs (Intel Xeon).", "Our DFT code, r²SCAN+rVV10 single point with density of states (28 atoms, 5×5×5 k-mesh, 8×8×8 k-mesh for the density of states, spin-polarised): 22 min on 32 vCPUs (Intel Xeon).", "Together these used 16 vCPU-hours."]}}